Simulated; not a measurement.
{"formula": "CrO", "space_group": "Cccm", "property": "Bader charges", "method": {"name": "r²SCAN+U (U = 1 eV on Cr), with Bader's analysis of the density", "program": "our DFT code", "known_error": "In our tests on over 100 crystals, our DFT code's and VASP's mean charges of an element differed by 0.01 e in the median, and by about 0.3 e at most, in perchlorates, where our DFT code's match a calculation with all the electrons."}, "notes": ["A Bader charge is not an oxidation state: in a salt it's usually smaller, and in an alloy it also counts how the atoms share the space.", "Our own script averages the atoms' charges, and gives any maximum of the density on a bond between two like atoms of a non-metal or metalloid to those atoms.", "The remaining notes are on the crystal's structure and ground state.", "In our tests on oxides, the gap in r²SCAN with a U missed measured ones by 0.5 eV on average, and was about as often too wide as too narrow.", "r²SCAN+U can choose the wrong magnetic order, or give one to a crystal that really has none."], "caution": "The crystal's structure or ground state is in some doubt; see the notes after the results.", "structure": {"cell": {"a": 4.144, "b": 4.237, "c": 5.355}, "sites": [["Cr", "4e", 0.25, 0.25, 0], ["O", "4a", 0, 0, 0.25]], "relaxed_in": "r²SCAN+U (U = 1 eV on Cr)", "starting_structure": "a calculated one from the Materials Project"}, "values": {"mean_charges_e": {"Cr": 1.35, "O": -1.35}, "mean_basin_volumes_Å3": {"Cr": 11.7, "O": 11.9}}, "ground_state": {"method": "r²SCAN+U", "program": "our DFT code", "energy_above_hull_meV_per_atom": 79, "magnetic_order": "antiferromagnetic"}, "notes_on_the_results": {"notes": ["The remaining notes are on the crystal's structure and ground state.", "The crystal's relaxation began in space group C2/c with 4 atoms in the primitive cell, and ended within 0.03 Å of the higher symmetry of space group Cccm.", "The lowest calculated mixture of competing phases rests on the fitted energy of Cr, with which that metal's compounds are usually off by 0.1 eV for each of its atoms, and seldom by over 0.3. Alloys and other metal-rich compounds of Cr are left out in r²SCAN+U, and one of them might lower the mixture.", "In rougher runs, whose k-points may differ, another magnetic order has nearly the lowest one's energy, and a gap in r²SCAN+U that is about 0.5 eV wider."]}, "run_times": {"this_property": ["Our DFT code, r²SCAN+U single point with Bader charges (8 atoms, 392 k-points, spin-polarised): 38 s on 4 vCPUs (AMD EPYC)."]}}